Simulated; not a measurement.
{"film": "amorphous InGaZnO₄ (cooled at 3 K/ps)", "defect": "one added H", "method": "Plane-wave PAW DFT in VASP 6.6.1, with the potentials In_d, Ga_d_GW, Zn, O and H, at 450 eV, in a periodic amorphous cell of about 72 metal atoms, made self-consistent at the one k-point (¼, ¼, ¼). Each run begins with a rough one in PBEsol, which in a charged cell gives a BRMIX warning, as it starts from neutral atoms. Every run is a single point at a structure that r²SCAN relaxed in our DFT code, in a cell that a learned potential had quenched. A defect's structure is a minimum from a search about one site. It needn't be the lowest there, nor its charge the stable one. The cell has one defect for about 100 O, and a uniform background cancels any charge. Its O are matched to the perfect film's by the least movement, which also names any vacant site, and a distance from the defect is from the nearest of that site and its H. r²SCAN and LAK are meta-GGAs, and HSE06 is a screened hybrid. A shift is a core electron's binding energy, as XPS sees it, less its element's mean in the perfect cell. An initial-state shift has no hole, and is that of the depth of r²SCAN's 1s level, for the metals too. A shift with the hole comes from the cost in total energy of taking an electron from one atom's O 1s, In 3d, Ga 2p or Zn 2p shell and out of the cell, while the valence electrons relax, without spin, and the atoms and the other core electrons are held. That cost less the 1s level's depth is set against its mean over eight O, or two atoms of that metal, drawn at random from the perfect cell, and the difference is added to the initial-state shift. A defect's cell is aligned with the perfect one on the levels of the half of the atoms that lie furthest from the defect. The atoms described are any hydroxyl's O, the nearest metal to any H on metal and, where electrons are trapped, the nearby metal or pair of metals whose spheres gain most s electrons in r²SCAN. Beside an H, those must also match the metals that hold the electrons in our DFT code. If that leaves no O or no metal, the most changed one is added, which is that within 4 Å whose 1s level the defect moves most, up or down. In, Ga and Zn count as bonded to O within 2.65, 2.35 and 2.5 Å, and to H within 2.45, 2.2 and 2.25, and H to O within 1.3.", "film's_making": "The film is modelled by 8 cubic, periodic and stoichiometric cells of 168 atoms, with no surface and no hydrogen of their own. A learned potential cooled each from a melt, at 3 K/ps from 1,900 to 700 K, at no pressure. r²SCAN relaxed the cells to zero pressure, though a cube keeps a shear stress of about 1 GPa, and aged them: it put a vacancy (neutral, and +2) or a proton at each O, or a hydride beside each metal atom, relaxed, undid that and relaxed again, and kept any form that was over 0.04 eV lower with no O–O or metal–metal bond. A wider search can still find lower ones. A sputtered or ALD film isn't made so, and its structure may differ.", "known_errors": "An initial-state shift can have the wrong sign beside a defect: in our first 450 or so defects, r²SCAN's hole added 0.4 to 1.0 eV at a hydroxyl, and took 0.3 to 1.0 eV from a metal with trapped electrons, 0.2 ± 0.1 from a hydride's metal and 0.1 ± 0.2 from an O beside a vacancy. Beside a charged defect that was alone, with no free carriers, the shifts would be roughly 0.2 eV higher for each positive charge and lower for each negative one, which can be 100% of them, and that isn't added. The few drawn atoms leave the zero of the shifts with a hole unsure by about 0.04 eV, or 8% of a shift of 0.5 eV. In five defects' cells, a cutoff of 600 eV or four k-points moved r²SCAN's shifts by at most 0.01 eV, or 2% of their mean size. Between gases, such shifts were within about 5% of those of PySCF with all electrons, though each metal had only two or three gases. No larger cell was tried, and no second code has repeated a film.", "lab_check": "Against hydroxyls' measured O 1s shifts in eight crystalline hydroxides and oxyhydroxides, r²SCAN's were 14% (0.16 eV) off on average, mostly too small, which passes our bar of 25%. LAK's and HSE06's were 12% off. In amorphous InGaZnO₄, ZnGa₂O₄ and ZnAl₂O₄, seven separations of O 1s from a metal's line, less the same in that metal's own oxide, were 92% (0.23 eV) off in r²SCAN, which misses that bar, though the sources themselves scatter by 0.1 to 0.3 eV. The shifts of metal–metal bonds in GaSe and InSe had the right sign and were 33% too small, but are too few for a test. No shift at a vacancy or a hydride was checked.", "series": "XPS shifts: added H atoms in amorphous InGaZnO₄ (cooled at 3 K/ps)", "cell": {"name": "cell 2, site 106", "atoms_with_no_defect": "In24 Ga24 Zn24 O96", "side_Å": 12.95, "film's_density_g/cm³": 5.88}, "charge": "−1", "hydrogen_is": "H on metal", "atoms_within_4_Å_of_the_defect_or_described_below,_by_their_numbers_in_this_cell,_xyz_in_Å": "H 168: 0.00 0.00 0.00; Zn 66: -0.34 1.48 -0.49; Ga 41: 1.30 -1.47 -0.13; Zn 48: -1.47 -1.28 1.11; O 103: 0.36 -1.60 1.54; O 108: 0.30 -1.74 -1.74; O 72: -1.43 0.99 -2.03; O 151: 2.67 -0.29 -0.31; O 84: 1.06 2.58 0.24; Zn 65: 0.93 0.06 2.68; O 83: -2.85 -0.22 0.30; Ga 25: -0.45 -0.40 -2.87; O 106: -0.45 1.57 2.54; O 124: -1.75 2.74 0.44; In 13: -2.62 1.20 1.82; In 17: 3.09 1.69 0.58; Zn 56: -3.19 0.04 -1.65; Ga 29: -0.21 3.29 1.62; O 160: 0.81 0.67 -3.58; O 127: 2.75 0.84 2.44; O 159: 2.16 -3.17 0.32; O 125: -2.47 -0.61 2.98; O 92: -2.92 -1.91 -1.89", "about_this_form": ["This form came from a search for H on metal, which usually isn't the lowest at this charge: in r²SCAN a hydroxyl beside a metal–metal bond is often lower."], "atoms": [{"line": "O 1s of atom 151", "is": "the most changed O within 4 Å", "neighbours_(and_how_many_O_each_metal_has)": "Ga at 1.81 Å (4 O), Ga at 1.89 Å (6 O), In at 2.22 Å (6 O)", "from_the_defect_Å": 2.7, "in_the_perfect_film": "Ga at 1.80 Å (4 O), Ga at 1.88 Å (4 O), In at 2.25 Å (6 O)", "moved_from_there_Å": 0.08, "initial-state_shift_in_r²SCAN_eV": -0.39, "of_which_the_change_from_the_perfect_film_eV": -0.31, "shift_with_the_hole_eV": {"r²SCAN": -0.25, "LAK": -0.22, "HSE06": -0.26}}, {"line": "Zn 2p of atom 66", "is": "the nearest metal to an H on metal", "neighbours": "O at 1.93, 1.95 and 2.10 Å; H at 1.60 Å; nearest metal Ga at 2.78 Å", "from_the_defect_Å": 1.6, "in_the_perfect_film": "O at 1.89, 1.93, 2.06 and 2.15 Å; nearest metal Ga at 2.80 Å", "moved_from_there_Å": 0.83, "initial-state_shift_in_r²SCAN_eV": 0.61, "of_which_the_change_from_the_perfect_film_eV": 0.09, "shift_with_the_hole_eV": {"r²SCAN": 0.21, "LAK": 0.21, "HSE06": 0.19}}], "other_atoms_within_4_Å": {"columns": "the atom (and its neighbours), its distance from the defect in Å, its initial-state shift in r²SCAN, and the change in that from the perfect film, in eV", "rows": ["Ga 41 (4 O and 1 H, was 4 O) 1.97 0.41 -0.04", "Zn 48 (4 O and 1 H, was 4 O) 2.24 0.40 0.04", "O 103 (InGaZn2) 2.25 0.51 -0.12", "O 108 (Ga3) 2.48 0.81 -0.19", "O 72 (GaZn3) 2.68 0.57 -0.14", "O 84 (In2GaZn) 2.80 -0.16 0.24", "Zn 65 (5 O) 2.84 0.04 0.10", "O 83 (In2Zn2) 2.88 -0.35 -0.05", "Ga 25 (4 O) 2.93 0.24 0.02", "O 106 (InGaZn2) 3.02 0.14 0.12", "O 124 (InGa2Zn) 3.28 0.65 0.20", "In 13 (5 O) 3.40 0.35 0.12", "In 17 (6 O) 3.57 -0.10 0.19", "Zn 56 (4 O) 3.59 -0.18 -0.09", "Ga 29 (5 O) 3.67 0.18 0.26", "O 160 (InGaZn) 3.73 -0.31 0.04", "O 127 (InGaZn) 3.77 -0.38 0.01", "O 159 (InGaZn2) 3.85 0.26 -0.26", "O 125 (In2GaZn) 3.91 0.11 0.11", "O 92 (In2Zn) 3.97 -0.39 0.07"]}, "initial-state_shifts_in_r²SCAN_of_the_cell's_96_O": {"mean_change_from_the_perfect_film_of_the_13_within_4_Å_eV": -0.02, "greatest_eV": {"here": 0.81, "at_the_same_sites_in_the_perfect_film": 0.99}, "number_over_+0.8_eV": {"here": 2, "at_the_same_sites_in_the_perfect_film": 5}}, "rough_addition_to_the_shifts_beside_the_defect_if_it_were_alone,_with_no_background_or_free_carriers,_as_a_point_charge_in_the_film's_calculated_static_permittivity_eV": -0.2, "mean_seconds_for_one_hole_on_16_vCPUs,_with_the_last_two_starting_from_r²SCAN's_orbitals": {"the start in PBEsol": 220, "r²SCAN": 440, "LAK": 444, "HSE06": 2246}, "run_times": ["r²SCAN ground state, with core levels and field gradients, in VASP, 2 runs (168 to 169 atoms): 777 to 781 s each on 16 vCPUs (AMD EPYC, Intel Xeon).", "single points with a core hole in r²SCAN, then LAK, then HSE06, in VASP, 2 runs (169 atoms): 2,765 to 3,936 s each on 16 vCPUs (AMD EPYC, Intel Xeon).", "LAK ground state, with core levels and field gradients, in VASP (169 atoms): 1,082 s on 16 vCPUs (Intel Xeon).", "HSE06 ground state, with core levels and field gradients, in VASP (169 atoms): 2,960 s on 16 vCPUs (AMD EPYC)."]}